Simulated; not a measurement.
{"series": "Responses to fields and strains: ZrO2 with 2 Gd on cation sites and 1 anion vacancy, in a cell of 32 formula units, as a (111) film", "what_changes": "the strain", "about": "These values are gathered from the members' own records, and the series may have further members that aren't given here. A pair of members is compared in the methods that have both. The methods disagree on it if two put it in opposite orders, each by more than any stated margin, and it's otherwise too close to tell if one is within that margin. Signs are counted likewise. A percentage is null where the mean size is within the margin. Agreement between methods doesn't show that they're right.", "quantities": [{"quantity": "the polar phase's static permittivity normal to the film", "methods_and_checks": ["DFT, for one domain at 0 K, from structures that the learned potential PET-MAD proposed. Each functional has its own relaxations. Against measurements, the static permittivity of stress-free cells in r²SCAN+rVV10 had errors of −31 to +145% (8 values) in HfO2 and its alloys and −11 to +27% (6 values) in ZrO2 and its alloys."], "members": [{"member": "-3%", "note": "No value in r²SCAN+rVV10. It relaxed to a structure nearer to the tetragonal phase."}, {"member": "-2%", "note": "In every method the polar cell lies 37 to 38% of the way from the pure phase to the tetragonal phase, so its piezoelectric constants can be far from an undistorted one's.", "r²SCAN+rVV10": 30.3, "r²SCAN": 30.6, "PBEsol": 31.9}, {"member": "-1%", "note": "In LDA the polar cell lies 28% of the way from the pure phase to the tetragonal phase, so its piezoelectric constants can be far from an undistorted one's.", "r²SCAN+rVV10": 25.8, "r²SCAN": 26.4, "PBEsol": 26.9, "LDA": 34.8}, {"member": "0%", "r²SCAN+rVV10": 25.9, "r²SCAN": 26.5, "PBEsol": 27.0, "LDA": 26.8}, {"member": "1%", "r²SCAN+rVV10": 27.3, "r²SCAN": 27.8, "PBEsol": 28.3, "LDA": 29.1}, {"member": "2%", "r²SCAN+rVV10": 30.6, "r²SCAN": 31.2, "PBEsol": 31.5, "LDA": 32.4}, {"member": "3%", "note": "No value in r²SCAN+rVV10. It relaxed to a structure nearer to the tetragonal phase."}], "agreement": {"margin": 0.3, "all methods": {"on_each_member's_sign": {"agree": 5, "disagree": 0}, "on_each_pair's_order": {"agree": 6, "disagree": 3, "too_close_to_tell": 1}}, "r²SCAN against r²SCAN+rVV10": {"on_each_member's_sign": {"agree": 5, "disagree": 0}, "on_each_pair's_order": {"agree": 8, "disagree": 0, "too_close_to_tell": 2}, "mean_difference": 0.52, "mean_absolute_difference_as_percent_of_the_mean_size": 1.9, "mean_absolute_difference_in_changes_between_members_as_percent_of_their_mean_size": 5.0}, "PBEsol against r²SCAN+rVV10": {"on_each_member's_sign": {"agree": 5, "disagree": 0}, "on_each_pair's_order": {"agree": 8, "disagree": 0, "too_close_to_tell": 2}, "mean_difference": 1.14, "mean_absolute_difference_as_percent_of_the_mean_size": 4.1, "mean_absolute_difference_in_changes_between_members_as_percent_of_their_mean_size": 10.7}, "LDA against r²SCAN+rVV10": {"on_each_member's_sign": {"agree": 4, "disagree": 0}, "on_each_pair's_order": {"agree": 3, "disagree": 2, "too_close_to_tell": 1}, "mean_difference": 3.37, "mean_absolute_difference_as_percent_of_the_mean_size": 12.3, "mean_absolute_difference_in_changes_between_members_as_percent_of_their_mean_size": 153.8}}}, {"quantity": "the polar phase's e33, in C/m²", "methods_and_checks": ["DFT, for one domain at 0 K, from structures that the learned potential PET-MAD proposed. Each functional has its own relaxations. Signs are for an axis along the polarisation, as counted from the fluorite structure. This quantity wasn't checked against measurements in HfO2 or ZrO2."], "members": [{"member": "-3%", "note": "No value in r²SCAN+rVV10. It relaxed to a structure nearer to the tetragonal phase."}, {"member": "-2%", "note": "In every method the polar cell lies 37 to 38% of the way from the pure phase to the tetragonal phase, so its piezoelectric constants can be far from an undistorted one's.", "r²SCAN+rVV10": -0.01, "r²SCAN": 0.19, "PBEsol": 0.17}, {"member": "-1%", "note": "In LDA the polar cell lies 28% of the way from the pure phase to the tetragonal phase, so its piezoelectric constants can be far from an undistorted one's.", "r²SCAN+rVV10": -1.35, "r²SCAN": -1.07, "PBEsol": -1.23, "LDA": 0.66}, {"member": "0%", "r²SCAN+rVV10": -1.08, "r²SCAN": -0.88, "PBEsol": -0.99, "LDA": -1.08}, {"member": "1%", "r²SCAN+rVV10": -0.86, "r²SCAN": -0.74, "PBEsol": -0.79, "LDA": -0.64}, {"member": "2%", "r²SCAN+rVV10": -0.73, "r²SCAN": -0.78, "PBEsol": -0.67, "LDA": -0.23}, {"member": "3%", "note": "No value in r²SCAN+rVV10. It relaxed to a structure nearer to the tetragonal phase."}], "agreement": {"margin": 0.015, "all methods": {"on_each_member's_sign": {"agree": 3, "disagree": 1, "too_close_to_tell": 1}, "on_each_pair's_order": {"agree": 6, "disagree": 4}}, "r²SCAN against r²SCAN+rVV10": {"on_each_member's_sign": {"agree": 4, "disagree": 0, "too_close_to_tell": 1}, "on_each_pair's_order": {"agree": 9, "disagree": 1}, "mean_difference": 0.15, "mean_absolute_difference_as_percent_of_the_mean_size": 21.1, "mean_absolute_difference_in_changes_between_members_as_percent_of_their_mean_size": 24.4}, "PBEsol against r²SCAN+rVV10": {"on_each_member's_sign": {"agree": 4, "disagree": 0, "too_close_to_tell": 1}, "on_each_pair's_order": {"agree": 10, "disagree": 0}, "mean_difference": 0.104, "mean_absolute_difference_as_percent_of_the_mean_size": 12.9, "mean_absolute_difference_in_changes_between_members_as_percent_of_their_mean_size": 9.6}, "LDA against r²SCAN+rVV10": {"on_each_member's_sign": {"agree": 3, "disagree": 1}, "on_each_pair's_order": {"agree": 3, "disagree": 3}, "mean_difference": 0.683, "mean_absolute_difference_as_percent_of_the_mean_size": 67.9, "mean_absolute_difference_in_changes_between_members_as_percent_of_their_mean_size": 303.4}}}, {"quantity": "the polar phase's d33 with its plane clamped, in pm/V", "methods_and_checks": ["DFT, for one domain at 0 K, from structures that the learned potential PET-MAD proposed. Each functional has its own relaxations. Signs are for an axis along the polarisation, as counted from the fluorite structure. This quantity wasn't checked against measurements in HfO2 or ZrO2."], "members": [{"member": "-3%", "note": "No value in r²SCAN+rVV10. It relaxed to a structure nearer to the tetragonal phase."}, {"member": "-2%", "note": "In every method the polar cell lies 37 to 38% of the way from the pure phase to the tetragonal phase, so its piezoelectric constants can be far from an undistorted one's.", "r²SCAN+rVV10": -0.15, "r²SCAN": -0.12, "PBEsol": 0.58}, {"member": "-1%", "note": "In LDA the polar cell lies 28% of the way from the pure phase to the tetragonal phase, so its piezoelectric constants can be far from an undistorted one's.", "r²SCAN+rVV10": -2.07, "r²SCAN": -2.11, "PBEsol": -1.83, "LDA": 1.01}, {"member": "0%", "r²SCAN+rVV10": -1.12, "r²SCAN": -1.22, "PBEsol": -0.92, "LDA": -0.03}, {"member": "1%", "r²SCAN+rVV10": 0.25, "r²SCAN": 0.06, "PBEsol": 0.45, "LDA": 2.51}, {"member": "2%", "r²SCAN+rVV10": 2.95, "r²SCAN": 2.6, "PBEsol": 3.19, "LDA": 7.03}, {"member": "3%", "note": "No value in r²SCAN+rVV10. It relaxed to a structure nearer to the tetragonal phase."}], "agreement": {"margin": 0.05, "all methods": {"on_each_member's_sign": {"agree": 2, "disagree": 2, "too_close_to_tell": 1}, "on_each_pair's_order": {"agree": 8, "disagree": 2}}, "r²SCAN against r²SCAN+rVV10": {"on_each_member's_sign": {"agree": 5, "disagree": 0}, "on_each_pair's_order": {"agree": 10, "disagree": 0}, "mean_difference": -0.13, "mean_absolute_difference_as_percent_of_the_mean_size": 10.9, "mean_absolute_difference_in_changes_between_members_as_percent_of_their_mean_size": 8.0}, "PBEsol against r²SCAN+rVV10": {"on_each_member's_sign": {"agree": 4, "disagree": 1}, "on_each_pair's_order": {"agree": 9, "disagree": 1}, "mean_difference": 0.322, "mean_absolute_difference_as_percent_of_the_mean_size": 24.6, "mean_absolute_difference_in_changes_between_members_as_percent_of_their_mean_size": 9.6}, "LDA against r²SCAN+rVV10": {"on_each_member's_sign": {"agree": 2, "disagree": 1, "too_close_to_tell": 1}, "on_each_pair's_order": {"agree": 5, "disagree": 1}, "mean_difference": 2.63, "mean_absolute_difference_as_percent_of_the_mean_size": 164.5, "mean_absolute_difference_in_changes_between_members_as_percent_of_their_mean_size": 59.6}}}, {"quantity": "the tetragonal phase's static permittivity normal to the film, with its fourfold axis at about 55° to the film's normal", "methods_and_checks": ["DFT, for one domain at 0 K, from structures that the learned potential PET-MAD proposed. Each functional has its own relaxations. Against measurements, the static permittivity of stress-free cells in r²SCAN+rVV10 had errors of −31 to +145% (8 values) in HfO2 and its alloys and −11 to +27% (6 values) in ZrO2 and its alloys."], "members": [{"member": "-3%", "note": "In r²SCAN+rVV10, r²SCAN and PBEsol the tetragonal cell has distorted with the cell's own period, and only 11 to 19% of the Hf and Zr that could have eight bonds keep them. That can halve its permittivity. The other methods are in a less distorted form.", "r²SCAN+rVV10": 23.3, "r²SCAN": 21.4, "PBEsol": 21.8, "LDA": 31.5}, {"member": "-2%", "note": "In r²SCAN the tetragonal cell has distorted with the cell's own period, and only 76% of the Hf and Zr that could have eight bonds keep them. That can halve its permittivity. The other methods are in a less distorted form.", "r²SCAN+rVV10": 41.9, "r²SCAN": 50.7, "PBEsol": 43.6, "LDA": 41.9}, {"member": "-1%", "r²SCAN+rVV10": 49.1, "r²SCAN": 62.6, "PBEsol": 51.3, "LDA": 37.8}, {"member": "0%", "r²SCAN+rVV10": 39.4, "r²SCAN": 43.2, "PBEsol": 41.2, "LDA": 34.5}, {"member": "1%", "note": "In r²SCAN the tetragonal cell has distorted with the cell's own period, and only 57% of the Hf and Zr that could have eight bonds keep them. That can halve its permittivity. The other methods are in a less distorted form.", "r²SCAN+rVV10": 32.4, "r²SCAN": 32.1, "PBEsol": 33.6, "LDA": 30.7}, {"member": "2%", "note": "In every method the tetragonal cell has distorted with the cell's own period, and only 50 to 65% of the Hf and Zr that could have eight bonds keep them. That can halve its permittivity.", "r²SCAN+rVV10": 28.1, "r²SCAN": 29.1, "PBEsol": 29.8, "LDA": 27.2}, {"member": "3%", "note": "In every method the tetragonal cell has distorted with the cell's own period, and only 23 to 27% of the Hf and Zr that could have eight bonds keep them. That can halve its permittivity.", "r²SCAN+rVV10": 25.5, "r²SCAN": 27.6, "PBEsol": 27.5, "LDA": 24.7}], "agreement": {"margin": 0.4, "all methods": {"on_each_member's_sign": {"agree": 7, "disagree": 0}, "on_each_pair's_order": {"agree": 17, "disagree": 4}}, "r²SCAN against r²SCAN+rVV10": {"on_each_member's_sign": {"agree": 7, "disagree": 0}, "on_each_pair's_order": {"agree": 21, "disagree": 0}, "mean_difference": 3.86, "mean_absolute_difference_as_percent_of_the_mean_size": 13.1, "mean_absolute_difference_in_changes_between_members_as_percent_of_their_mean_size": 55.3}, "PBEsol against r²SCAN+rVV10": {"on_each_member's_sign": {"agree": 7, "disagree": 0}, "on_each_pair's_order": {"agree": 21, "disagree": 0}, "mean_difference": 1.3, "mean_absolute_difference_as_percent_of_the_mean_size": 5.0, "mean_absolute_difference_in_changes_between_members_as_percent_of_their_mean_size": 10.5}, "LDA against r²SCAN+rVV10": {"on_each_member's_sign": {"agree": 7, "disagree": 0}, "on_each_pair's_order": {"agree": 17, "disagree": 4}, "mean_difference": -1.63, "mean_absolute_difference_as_percent_of_the_mean_size": 11.6, "mean_absolute_difference_in_changes_between_members_as_percent_of_their_mean_size": 57.0}}}, {"quantity": "the monoclinic phase's static permittivity normal to the film, with its long axis (when stress-free) at about 55° to the film's normal, its twofold axis at about 55° to the film's normal and the normal within its obtuse angle", "methods_and_checks": ["DFT, for one domain at 0 K, from structures that the learned potential PET-MAD proposed. Each functional has its own relaxations. Against measurements, the static permittivity of stress-free cells in r²SCAN+rVV10 had errors of −31 to +145% (8 values) in HfO2 and its alloys and −11 to +27% (6 values) in ZrO2 and its alloys."], "members": [{"member": "1%", "r²SCAN+rVV10": 22.1, "r²SCAN": 22.4, "PBEsol": 22.7, "LDA": 21.3}, {"member": "2%", "r²SCAN+rVV10": 21.5, "r²SCAN": 21.9, "PBEsol": 22.3, "LDA": 20.9}, {"member": "3%", "r²SCAN+rVV10": 21.1, "r²SCAN": 21.5, "PBEsol": 21.9, "LDA": 20.6}], "agreement": {"margin": 0.2, "all methods": {"on_each_member's_sign": {"agree": 3, "disagree": 0}, "on_each_pair's_order": {"agree": 3, "disagree": 0}}, "r²SCAN against r²SCAN+rVV10": {"on_each_member's_sign": {"agree": 3, "disagree": 0}, "on_each_pair's_order": {"agree": 3, "disagree": 0}, "mean_difference": 0.367, "mean_absolute_difference_as_percent_of_the_mean_size": 1.7, "mean_absolute_difference_in_changes_between_members_as_percent_of_their_mean_size": 10.0}, "PBEsol against r²SCAN+rVV10": {"on_each_member's_sign": {"agree": 3, "disagree": 0}, "on_each_pair's_order": {"agree": 3, "disagree": 0}, "mean_difference": 0.733, "mean_absolute_difference_as_percent_of_the_mean_size": 3.4, "mean_absolute_difference_in_changes_between_members_as_percent_of_their_mean_size": 20.0}, "LDA against r²SCAN+rVV10": {"on_each_member's_sign": {"agree": 3, "disagree": 0}, "on_each_pair's_order": {"agree": 3, "disagree": 0}, "mean_difference": -0.633, "mean_absolute_difference_as_percent_of_the_mean_size": 2.9, "mean_absolute_difference_in_changes_between_members_as_percent_of_their_mean_size": 30.0}}}]}